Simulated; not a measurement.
{"formula": "MnNi9Zn2", "space_group": "P4/mmm", "property": "magnetocrystalline anisotropy and orbital moments", "method": {"name": "r²SCAN with spin–orbit coupling, in the projected form, by second variation, summed by tetrahedra", "program": "dft", "known_error": "On 20 ferromagnetic metals in our tests, given their measured structures and orders, it had the measured easy direction for 16 and the anisotropy constant within a factor of two for 10, but another order can reverse its sign. r²SCAN has no unique form for spins that can tilt. On 60 random magnets with small cells, in the DFT code but with smearing, older PAW data and coarser k-meshes, the spin–orbit part in its multicollinear form, which we trust less, differed from the projected form's by a median of 21%, and had the other sign for 6. In the projected form, second variation came within 10% of self-consistent runs for 56 of the 58 of those that had both."}, "notes": ["These values belong to the calculated collinear order, which may well not be the real one, and another order would have others.", "The anisotropy is for 0 K, and includes the dipolar energy. We haven't tested the orbital moments against measurements.", "An element's sites are numbered as they come in the structure.", "The remaining notes are on the crystal's structure and ground state.", "r²SCAN can give a metal moments that are too large, or that the real one lacks, and can choose the wrong order."], "caution": "The crystal's structure or ground state is in some doubt; see the notes after the results.", "values": {"anisotropy_constant_MJ_per_m3": -0.2, "anisotropy_energy_meV_per_magnetic_atom": -0.021, "easy_plane_at_right_angles_to": "c", "direction_is_clear_of_the_k_point_error": true, "field_that_turns_it_out_of_the_plane_T": 0.73, "spin_magnetisation_T": 0.69, "orbital_moments_μB": {"spins along c": {"Mn": 0.014, "Ni1": 0.037, "Ni2": 0.027, "Ni3": 0.04, "Ni4": 0.033}, "spins along a": {"Mn": 0.014, "Ni1": 0.034, "Ni2": 0.027, "Ni3": 0.034, "Ni4": 0.033}}}, "structure": {"cell": {"a": 3.542, "c": 10.563}, "sites": [["Mn", "1a", 0, 0, 0], ["Ni", "1c", 0.5, 0.5, 0], ["Ni", "2e", 0, 0.5, 0.5], ["Ni", "2h", 0.5, 0.5, 0.3331], ["Ni", "4i", 0, 0.5, 0.1673], ["Zn", "2g", 0, 0, 0.3346]], "relaxed_in": "r²SCAN", "starting_structure": "a calculated one from the Alexandria database"}, "ground_state": {"method": "r²SCAN", "program": "dft", "energy_above_hull_meV_per_atom": 18, "magnetic_order": "ferromagnetic", "kind_of_order_is_decided_in_this_method": false}, "notes_on_the_results": {"notes": ["Spin–orbit coupling is added to the collinear state by second variation. In r²SCAN the spin moments within atomic spheres are Mn 3.48, Ni1 0.70, Ni2 0.43, Ni3 0.52, Ni4 0.59, Zn −0.04 μB. The magnetic atoms are taken to be those of Mn, Ni1, Ni3 and Ni4.", "The spins lie in the plane at right angles to c. Along c they cost 0.0207 meV per magnetic atom more, so K = −0.200 MJ/m³, to within about 0.030 from the k-points and how they are summed.", "In meV per magnetic atom, the energy along a less that along c is made of −0.0072 from spin–orbit coupling in second variation with smearing, −0.0027 from removing the smearing and −0.0108 from the dipolar fields between the atoms (without a sample's shape). Half the change in each element's spin–orbit energy is Mn −0.0001, Ni −0.0081, Zn +0.0007. That splits what two elements cause together equally between them, and would add up to the first part if second order were exact.", "Orbital moments are means over a site's atoms, projected on orthogonalised (Löwdin) atomic orbitals, in second variation, and positive where parallel to the atom's spin.", "As a magnet it has no easy axis, and so no magnetic hardness.", "The dipolar part is summed over the spin density of the run without spin–orbit coupling. It leaves out each atom's field on itself, taking an atom to be all the points that lie nearest to it.", "In its projected form, r²SCAN sees the spin density only along the direction that is being tested, so a tilt of the spins away from that direction has no exchange field.", "The finest k-mesh has 2,304 points. The directions' energies are summed on it by tetrahedra, which have no smearing but converge more slowly with the k-mesh. The density, the spin and orbital moments and the elements' shares have a Gaussian smearing of 0.1 eV. The PAW data and the cutoff, of 528 eV, are the defaults of the DFT code.", "The remaining notes are on the crystal's structure and ground state.", "The magnetic order is undecided, since the lowest states are too close to rank with confidence."]}, "run_times": {"this_property": ["r²SCAN single point (12 atoms, 288 k-points, spin-polarised): 18 s on 4 vCPUs (Intel Xeon).", "NumPy and SciPy, dipolar sum over the spin density: 5 s on 4 vCPUs (Intel Xeon).", "r²SCAN single point with force-theorem magnetic anisotropy, continued from the converged state (12 atoms, 288 k-points, 2,304-point k-mesh for the non-self-consistent bands, spin-polarised): 3.7 min on 4 vCPUs (Intel Xeon).", "Together these used 16 vCPU-minutes."]}}